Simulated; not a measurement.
{"formula": "CaMn2(P2O7)2", "space_group": "P1", "property": "band gap and magnetic moments under pressure", "method": {"name": "r²SCAN+U (U = 1.7 eV on Mn), from cells of slightly less and more volume with the shape and atoms relaxed, at 0 K", "program": "dft", "known_error": "In our tests of r²SCAN on nine mostly stiff crystals without moments, the gap's dE/d ln V was on average 1.0 eV from the measured one and its dE/dP 7 meV per GPa, though a soft crystal's error per GPa can be many times that, and those tests say nothing of a magnet's slopes."}, "notes": ["The remaining notes are on the crystal's structure and ground state.", "In our tests on oxides, the gap in r²SCAN with a U missed measured ones by 0.5 eV on average, and was about as often too wide as too narrow.", "r²SCAN+U can choose the wrong magnetic order, or give one to a crystal that really has none."], "caution": "Some of these results are doubtful; see the notes after them.", "values": {"gap_slope_with_pressure_meV_per_GPa": null, "gap_slope_with_log_volume_eV": null, "least_direct_gap_slope_with_log_volume_eV": null, "log_moment_slope_with_log_volume": null, "hydrostatic_bulk_modulus_GPa": null}, "structure": {"cell": {"a": 5.108, "b": 6.163, "c": 9.363, "alpha": 102.34, "beta": 98.05, "gamma": 105.08}, "sites": [["Ca", "1a", 0.0037, 0.0031, 0.0024], ["Mn", "1a", 0.4565, 0.4939, 0.3357], ["Mn", "1a", 0.9039, 0.9721, 0.6042], ["P", "1a", 0.0449, 0.4974, 0.586], ["P", "1a", 0.3275, 0.969, 0.3632], ["P", "1a", 0.4255, 0.8991, 0.82], ["P", "1a", 0.917, 0.5557, 0.1197], ["O", "1a", 0.0877, 0.394, 0.147], ["O", "1a", 0.1016, 0.8246, 0.2169], ["O", "1a", 0.187, 0.0103, 0.4925], ["O", "1a", 0.1972, 0.4653, 0.4603], ["O", "1a", 0.2186, 0.0309, 0.7933], ["O", "1a", 0.2642, 0.6294, 0.7365], ["O", "1a", 0.4735, 0.1867, 0.3216], ["O", "1a", 0.5108, 0.9246, 0.9843], ["O", "1a", 0.5334, 0.8315, 0.3898], ["O", "1a", 0.658, 0.5091, 0.185], ["O", "1a", 0.686, 0.961, 0.7562], ["O", "1a", 0.8428, 0.6382, 0.557], ["O", "1a", 0.8698, 0.593, 0.9676], ["O", "1a", 0.8779, 0.2722, 0.6106]], "relaxed_in": "r²SCAN+U (U = 1.7 eV on Mn)", "starting_structure": "a calculated one from the Materials Project"}, "ground_state": {"method": "r²SCAN+U", "program": "dft", "energy_above_hull_meV_per_atom": 49, "band_gap_eV": 1.36, "magnetic_order": "ferromagnetic", "kind_of_order_is_decided_in_this_method": false}, "notes_on_the_results": {"notes": ["Under pressure the structure rearranges, with atoms moving by up to 0.15 Å, so the numbers that follow may be far off, and don't count as results. With 2% less and more volume (steps of 0.02 in ln V), and the shape and atoms relaxed, in the same magnetic order, the pressure changes by +0.70 and −0.82 GPa, which is a bulk modulus of 38.0 GPa. Each 1% of volume changes a by 0.26%, b by 0.03% and c by 0.58%, and the angles too. The r²SCAN+U gap changes by +5 meV when squeezed and by +6 meV when stretched. Those make no single slope. The squeezed side alone gives a dE/d ln V of −0.26 eV and the stretched side 0.32, and neither counts as a result. The least direct gap changes by +18 meV when squeezed and by +1 meV when stretched. Those make no single slope. The squeezed side alone gives a dE/d ln V of −0.88 eV and the stretched side 0.03, and neither counts as a result. The integral of the spin density's size, which is 0.40 μB per atom, changes by +0.09% when squeezed and by −0.02% when stretched, so d ln m/d ln V is −0.03. The net moment doesn't change.", "The remaining notes are on the crystal's structure and ground state.", "Another structure of this formula, one from the Materials Project in space group P1 too but with its atoms arranged differently, lies 22 meV per atom below the crystal.", "The magnetic order is undecided, since the lowest states are too close to rank with confidence.", "The gap depends on the order: in r²SCAN+U and on the same k-points, another state, with opposed spins and no net moment, has a gap that is 0.05 eV wider."]}, "run_times": {"this_property": ["r²SCAN+U relaxation in a fixed cell, 11 runs (21 atoms, 144 k-points, spin-polarised): from 98 s (7 steps) to 6.4 min (8 steps) on 16 vCPUs, summing to 40 min.", "r²SCAN+U single point with band energies, 3 runs (21 atoms, 144 k-points, bands at 75 k-points, spin-polarised): 90 s to 2.4 min each on 16 vCPUs (Intel Xeon), summing to 5.5 min.", "Together these used 12 vCPU-hours."]}}